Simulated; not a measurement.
{"formula": "TlSrSBr", "space_group": "R3m", "property": "band gap", "method": {"name": "HSE06, without phonons or spin–orbit coupling, but for the values that name the coupling", "program": "dft", "known_error": "In our tests on ten halides of Tl or Pb, HSE06 without spin–orbit coupling missed the measured gap by 0.3 eV on average, either way."}, "notes": ["The change that spin–orbit coupling makes to the gap is from HSE06 made self-consistent with it.", "In our tests on five halides of Tl or Pb, HSE06's gap with the coupling was 0.4 to 1.0 eV narrower than the measured one.", "Coordinates of k are in the reciprocal axes of the conventional cell."], "structure": {"cell": {"a": 4.302, "c": 23.847}, "sites": [["Tl", "3a", 0, 0, 0], ["Sr", "3a", 0, 0, 0.193], ["S", "3a", 0, 0, 0.5914], ["Br", "3a", 0, 0, 0.7822]], "relaxed_in": "r²SCAN+rVV10", "starting_structure": "a calculated one from the Alexandria database"}, "values": {"band_gap_eV": 3.41, "gap_type": "direct", "valence_top_at": "zone-boundary point k = (0, 0, 1.5)", "conduction_bottom_at": "zone-boundary point k = (0, 0, 1.5)", "least_direct_gap_eV": 3.41, "band_gap_with_spin_orbit_eV": 3.26, "gap_type_with_spin_orbit": "indirect, but nearly direct", "least_direct_gap_with_spin_orbit_eV": 3.27}, "ground_state": {"method": "r²SCAN+rVV10", "program": "dft", "energy_above_hull_meV_per_atom": 47, "band_gap_eV": 2.96, "band_gap_with_spin_orbit_eV": 2.78, "magnetic_order": "none"}, "run_times": {"this_property": ["HSE06 single point with band energies, 2 runs (4 atoms): 7 s (32 k-points, bands at 1 k-point) and 12 s (81 k-points, bands at 3 k-points) on 16 vCPUs (Intel Xeon).", "HSE06+SOC single point with band energies (4 atoms, 32 k-points, bands at 1 k-point): 31 s on 16 vCPUs (Intel Xeon).", "Together these used 13 vCPU-minutes."]}}